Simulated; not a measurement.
{"formula": "Ca5MgZn2", "space_group": "I4/mcm", "property": "surface energy and work function", "of": {"face": "(0 0 1)", "termination": "half a plane of Mg, with 2 Ca at 1.65 Å beneath it as cut"}, "method": {"name": "r²SCAN on a slab", "program": "dft", "known_error": "In our r²SCAN tests, work functions were 0.2 eV too low on average and up to 0.7 (37 faces of 16 crystals), and five elements' mean surface energies within 21% of measurement; compounds' are untested."}, "notes": ["The surface stress is rough: in our test on one face of a metal, it went from 0.8 to 1.9 N/m with the mesh and the thickness.", "The cut leaves half of one plane on each side, and a face that ends in a whole plane can have very different values.", "The cut breaks 14.9 Ca–Mg (3.47 to 3.77 Å) and 6.0 Ca–Ca (3.83 Å) bonds per nm², for the two new faces together.", "The slab is bare and stoichiometric. A learned potential (PET-OMat) chose its cut and starting positions, from which r²SCAN relaxed it. A reconstruction may have been missed, and no other thickness was tried."], "structure": {"cell": {"a": 8.185, "c": 15.062}, "sites": [["Ca", "4c", 0, 0, 0], ["Ca", "16l", 0.1667, 0.6667, 0.1401], ["Mg", "4a", 0, 0, 0.25], ["Zn", "8h", 0.3833, 0.8833, 0]], "relaxed_in": "r²SCAN", "starting_structure": "a calculated one from the Alexandria database", "slab": {"atoms": 32, "thickness_A": 15.1, "surface_cell": {"a": 8.18, "b": 8.18, "gamma": 90.0}}}, "values": {"surface_energy_J_per_m2": 0.55, "work_function_eV": 3.05, "tensile_surface_stress_averaged_over_directions_N_per_m": 0.2, "outer_atoms_move_out_from_slab_middle_A": {"Mg": -0.28}}, "ground_state": {"method": "r²SCAN", "program": "dft", "energy_above_hull_meV_per_atom": 5, "magnetic_order": "none"}, "notes_on_the_results": {"notes": ["Another cut of this face gives 0.57 J/m², as the mean of its two sides."]}, "run_times": {"this_property": ["The learned potential PET-OMat, first guess at the structure, which DFT may not use (16 atoms): 7 s on 4 vCPUs (Intel Xeon).", "The learned potential PET-OMat, screening and relaxations of candidate slabs, 3 runs (at most 112 atoms): from 52 s (1 face) to 5.4 min (13 faces) on 16 vCPUs (AMD EPYC), summing to 7.4 min.", "r²SCAN relaxation in a fixed cell, 7 runs (cell with vacuum): from 48 s (32 atoms, 25 k-points, 4 steps) to 5.7 min (64 atoms, 12 k-points, 4 steps) on 16 vCPUs (Intel Xeon), summing to 13 min.", "r²SCAN single point, 11 runs: from 38 s (32 atoms, 49 k-points, cell with vacuum) to 3.4 min (64 atoms, 24 k-points, cell with vacuum) on 16 vCPUs (Intel Xeon), summing to 16 min.", "Together these used 9.8 vCPU-hours.", "These runs were for 7 cuts of its faces together."]}}